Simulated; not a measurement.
{"formula": "VMoNi2", "space_group": "P4/mmm", "property": "optical response and colour of a metal", "method": {"name": "r²SCAN", "program": "dft", "known_error": "In our tests on 21 metals, its reflectance near 633 nm missed the measured one by 4 percentage points in the median, but by 19 to 28 in copper, TiN and AuAl₂, and in an earlier test by 38 in VN."}, "notes": ["The spectrum is that of independent particles, without local fields or spin–orbit coupling. The free electrons' damping isn't calculated, but taken as 0.1 eV. The transitions between bands are smeared by 0.1 eV, and their lifetimes, which would smooth peaks and dips, are left out.", "A reflectance is a flat surface's at normal incidence, and the colour is that of its mirror reflection in daylight. They and ε are means over polarisations. The film is free-standing and has that mean ε, and the sunlight is AM1.5G. The sphere is far smaller than the wavelength, and a value for a range is a mean over photon energy. The dip is the lowest clear local minimum from 390 to 750 nm, and its place is only rough.", "The lowest plasmon is taken as the first energy at which ε₁ rises through zero with an ε₂ under 2, or under 5 if that zero is sharp. The strongest peak of energy loss can lie far higher. Over 8 eV ε₁ often grazes zero, so the plasmon can be many eV wide, and another zero could have counted. Its energy hasn't been tested against measurement."], "structure": {"cell": {"a": 3.609, "c": 3.757}, "sites": [["V", "1a", 0, 0, 0], ["Mo", "1c", 0.5, 0.5, 0], ["Ni", "2e", 0, 0.5, 0.5]], "relaxed_in": "r²SCAN", "starting_structure": "a calculated one from the Alexandria database"}, "values": {"unscreened_plasma_energy_of_free_electrons_eV": 5.46, "least_unscreened_plasma_energy_over_polarisations_eV": 5.02, "polarisation_of_plasmon_and_onset": "across c", "lowest_plasmon_eV": 15.74, "interband_onset_eV": null, "reflectance_percent": {"450 nm": 59, "550 nm": 60, "633 nm": 61, "650 nm": 61}, "permittivity_at_633_nm": {"ε1": -3.7, "ε2": 29}, "dip_in_reflectance": {"wavelength_nm": 470, "reflectance_percent": 58}, "interband_ε2": {"0.5 eV": 86, "0.75 eV": 61, "1 eV": 61, "1.25 eV": 45, "1.5 eV": 37, "2 eV": 28, "3 eV": 24, "5 eV": 11}, "plasmonic_quality_−ε1/ε2_at_633_nm": 0.13, "colour_CIELAB": {"L*": 82, "a*": 0, "b*": 1, "C*": 1}, "sunlight_absorbed_by_an_opaque_piece_percent": 34, "daylight_through_a_10_nm_film_percent": 15, "width_of_hyperbolic_range_eV": 0.0, "absorption_of_a_small_sphere_in_water_um2_per_um3": {"400 to 700 nm": 9.8, "700 to 1350 nm": 3.6}, "mean_interband_ε2_from_800_to_2500_nm": 55}, "ground_state": {"method": "r²SCAN", "program": "dft", "energy_above_hull_meV_per_atom": 98, "magnetic_order": "none"}, "notes_on_the_results": {"notes": ["The free electrons' plasma energy is 5.46 eV (5.7 across c and 5.0 along c). The plasmon is given for light polarised across c, where the crystal conducts best. With the transitions between bands, the lowest plasmon lies at 15.74 eV, where that polarisation's ε₁ rises through zero and ε₂, with the free electrons' part, is 1.4.", "For light polarised across c, the ε₂ of the transitions between bands is already over 1 at 0.3 eV, the lowest energy that is looked at, so no onset is given. A clear window, in which it stays under 1 just above the plasmon, is looked for only where the plasmon lies under 5 eV.", "At 633 nm, by axis, ε is −7.7 + 32i across c and 4.3 + 22i along c. Depending on the polarisation, it reflects 65% across c and 53% along c, a contrast of 13 points by the unrounded values.", "The absorption of a small sphere of it in water has no strong, clear peak between 0.5 and 5 eV, but rises to 48 μm² per μm³ by 5 eV. The sphere's plasmon needs ε₁ near −3.5 and a small ε₂.", "From 1.71 eV to 3.03 eV, ε₁ is negative for one polarisation and positive for another. But to count as hyperbolic it has to be larger in size than ε₂ in both, and no such range is 0.05 eV wide. Within that stretch it comes nearest at 2.08 eV, where ε is −7.0 + 30i across c and 5.1 + 23i along c."]}, "run_times": {"this_property": ["r²SCAN single point with independent-particle optics (4 atoms, 1,152 k-points, 288-point k-mesh for the optics, 70 bands, k·p interpolation between the k-points): 27 s on 4 vCPUs (Intel Xeon)."]}}